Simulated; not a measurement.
{"formula": "CoSn4", "space_group": "P4/mmm", "property": "plasma frequency and Fermi velocity", "method": {"name": "r²SCAN", "program": "The DFT code and BoltzTraP2 26.3.1", "known_error": "In our tests on 28 metals, its plasma frequencies missed the measured ones by 13% in the median and were mostly too high, most of all in the magnets Fe and FeSn, at 1.7 and 2.6 times the measured."}, "notes": ["BoltzTraP2 interpolated the bands from 4641 irreducible k-points. The sums over the Fermi surface are at 300 K, without spin–orbit coupling. The plasma frequency is Drude's, unscreened. All electrons are taken to have one mean free path λ, which isn't calculated. Correlations that make electrons heavier are left out.", "These are the figures of the magnetic order that is given, and can change much with that order.", "The remaining notes are on the crystal's structure and ground state.", "r²SCAN puts the magnetic metals Cr, Fe and Co too low in energy beside many of their compounds, so one that has been made can seem unstable, most of all where that element is among its competing phases. r²SCAN puts grey tin, the reference for Sn, about 0.1 eV per atom too far below white tin, the metal (against the real difference in Mehl et al., arXiv:2010.07168). So a metal's formation energy can be about 0.1 eV too high for each Sn atom, as our fit to measured intermetallics also finds, with a wide scatter. That changes its energy above the hull only where elemental Sn is a competing phase.", "r²SCAN can give a metal moments that are too large, or that the real one lacks, and can choose the wrong order."], "caution": "The crystal's structure or ground state is in some doubt; see the notes after the results.", "values": {"plasma_frequency_eV": 3.67, "rms_fermi_velocity_1e5_m_per_s": 5.54, "resistivity_times_mean_free_path_1e-16_ohm_m2": 21.7, "lowest_plasma_frequency_eV": 3.64, "highest_plasma_frequency_eV": 3.73, "resistivity_times_mean_free_path_along_best_axis_1e-16_ohm_m2": 19.2, "resistivity_times_mean_free_path_along_worst_axis_1e-16_ohm_m2": 23.2}, "structure": {"cell": {"a": 4.381, "c": 6.04}, "sites": [["Co", "1a", 0, 0, 0], ["Sn", "4i", 0, 0.5, 0.2557]], "relaxed_in": "r²SCAN", "starting_structure": "a calculated one from the Alexandria database"}, "ground_state": {"method": "r²SCAN", "program": "dft", "energy_above_hull_meV_per_atom": 90, "magnetic_order": "antiferromagnetic"}, "notes_on_the_results": {"notes": ["The plasma frequency is 3.64 eV in the ab plane and 3.73 along c, with a root mean square of 3.67. On their own k-mesh, these sums have 0.39 states per eV and atom at the Fermi level.", "The resistivity times λ is 23.2 × 10⁻¹⁶ Ω m² in the ab plane and 19.2 along c, with a harmonic mean of 21.7.", "The remaining notes are on the crystal's structure and ground state.", "The crystal's relaxation moved far from the starting structure.", "The crystal's relaxation began in space group P4/nbm with 10 atoms in the primitive cell, and ended within 0.03 Å of the higher symmetry of space group P4/mmm."]}, "run_times": {"this_property": ["r²SCAN single point with band energies, 15 runs (10 atoms, 392 k-points, spin-polarised): from 14 s (bands at 46 k-points) to 76 s (bands at 795 k-points) on 16 vCPUs (AMD EPYC), summing to 12 min.", "BoltzTraP2, band interpolation and Boltzmann transport, 4 runs (10 atoms): from 9 s (18 bands, 46 irreducible k-points) to 26 s (18 bands, 1,590 irreducible k-points) on 4 vCPUs (AMD EPYC), summing to 55 s.", "BoltzTraP2, band interpolation and Boltzmann transport (10 atoms, 18 bands, 4,641 irreducible k-points): 2.5 min on 32 vCPUs (AMD EPYC).", "Together these used 4.6 vCPU-hours."]}}